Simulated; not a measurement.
{"formula": "ZnCo2O4", "space_group": "Fd-3m", "property": "the band gap in LAK, TASK, mTASK or HLE17, semilocal stand-ins for a hybrid", "method": {"name": "a meta-GGA made for gaps, starting from the crystal as relaxed in r²SCAN+U (U = 2.3 eV on Co)", "program": "VASP 6.6.1", "settings": {"functional": "mTASK"}, "run_in": "mTASK", "in_general": "Each meta-GGA is self-consistent on the ground state's structure and magnetic order, without spin–orbit coupling. Against measured gaps, our mean signed errors for s–p semiconductors and for insulators over 4.5 eV were: TASK +0.1 and −0.5 eV, mTASK +0.4 and +0.5, LAK −0.2 and −2.4, HLE17 −0.3 and −1.7, and r²SCAN −0.6 and −2.5. All were low for oxides with empty d shells, and TASK averaged −0.7 in oxides and fluorides. VASP gives the levels, and our own scripts find the band edges. Any check in GPAW calls Libxc through a wrapper of our own for LAK and HLE17, and makes some of its PAW files afresh."}, "structure": {"origin_choice": 2, "cell": {"a": 8.068}, "sites": [["Zn", "8a", 0.125, 0.125, 0.125], ["Co", "16d", 0.5, 0.5, 0.5], ["O", "32e", 0.2638, 0.2638, 0.2638]], "relaxed_in": "r²SCAN+U (U = 2.3 eV on Co)", "starting_structure": "a calculated one from the Materials Project"}, "values": {"band_gap_in_mTASK_in_eV": 2.04, "excess_of_the_least_direct_gap_over_the_band_gap_in_mTASK_in_eV": 0.01}, "notes_on_the_results": {"notes": ["Band gap in mTASK, by VASP, on the structure that r²SCAN+U gave: 2.04 eV, indirect, from a point near k = (1, 0.17, 0.17) to a point near k = (0.89, 0, 0). At their nearest, the two edges' k-points lie 0.20 Å⁻¹ apart. The least direct gap is 2.05 eV, at a point near k = (0.89, 0, 0). Here k is in the reciprocal axes of the conventional cell.", "Band gap in r²SCAN+U itself, by our DFT code in the ground state: 2.62 eV, indirect, from a point near k = (0.68, 0.68, 0) to a point near k = (0.89, 0, 0)."]}, "run_times": {"this_calculation": ["VASP, mTASK ground state and band-edge search (14 atoms, 4×4×4 k-mesh): 3.2 min on 16 vCPUs (Intel Xeon)."]}}